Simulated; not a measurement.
{"property": "cleavage", "host": "TiAl3", "host_structure": "D0₂₂", "plane": "(1 0 1)", "series": ["The cleavage of D0₂₂ TiAl3", "The cleavage of D0₂₂ crystals on (1 0 1)"], "definition": "The work of separation is the energy to part the crystal at a cut, per unit area, and so is the sum of the two new faces' energies. The rigid one moves the two sides apart with no atom relaxed, and the traction is its slope with the opening. The cut is the one with the lowest relaxed work that was found in the plane's own cell, and the lowest work also counts any wider cell that was searched. Griffith's toughness is the stress intensity at which a sharp mode-I crack on this plane releases the lowest work, by anisotropic elasticity in plane strain. It is given as a range over the directions of the crack's front. It leaves out lattice trapping and plastic flow, so a ductile metal's real toughness is far higher. The z axis is the plane's normal, so a slab's upper face is (1 0 1).", "method": "r²SCAN in VASP 6.6.1 (a patched build), on 20 atoms that are 17.4 Å thick, in a cell of 3.82 × 5.06 Å at 68°, with about 12.5 Å of vacuum once they're apart. The learned potential PET-MAD ranked 4 cuts of the plane's own cell, and searched the lowest for other forms, in 120 relaxations from shakes and bursts of heat. It searched 2 doubled cells likewise, for reconstructions and stepped cuts, in 786 more. r²SCAN then relaxed the starts that are listed, and every value and structure here is DFT's. No atom was added or removed, and a reconstruction of a longer period would be missed. Proposed forms in which a layer peels off were left out, since in a metastable crystal they begin another phase. So were clean faces on which the search's heat or hard shakes had put an atom on another element's site, or sunk one metal below another, which takes diffusion. The slab's middle, with 6 of its atoms, was held as in the crystal. The rest was relaxed on 45 k-points, and the energy is on 125 k-points, with Methfessel–Paxton smearing of 0.2 eV and, where its faces differ, a dipole correction. A relaxation had that only if the slab has a gap and its two vacuum levels differ by over 1 eV. The closed cell has the same points in the plane, and its cut was opened by lengthening its third vector, with fewer points along that as it opens, which can move the curve's tail by up to 3% of the work. All values are from plane waves to 600 eV and the PAW datasets Ti_sv_GW and Al. Stresses were corrected for the basis's Pulay stress. Moments, parallel on each face, were tried on any d elements among the atoms that lose bonds. A magnetic state is given if it's over 4 meV lower, so where moments are just setting in, a traction can be too high by a few per cent of the peak. PBEsol, RPBE and r²SCAN+rVV10 repeated the key energies, and the traction at r²SCAN's peak, as single points on its structures, strained to their own lattices, but for r²SCAN+rVV10, which is on r²SCAN's. The other functionals had the starting moments of r²SCAN's magnetic states, and tried no others. Bader's charges are from critic2. Neighbours are listed out to 3.30 Å, or to 1.22 times the nearest one's distance if that is more, and gaps are those on the k-mesh. There is no spin–orbit coupling, zero-point motion or temperature.", "known_errors": "The main method missed its check against published measurements, most of them taken from abstracts or at second hand: Griffith's toughness was off by 64% (1.3 MPa√m) at the median of 12 measured planes of metallic crystals, and too low in 9, as plastic flow adds to the real one, and the order was right in 60% of the pairs whose measurements differ by over 30%. The plane of lowest toughness was one that is seen to cleave most readily in 36 of 47 crystals. In a sample of planes, a finer k-mesh or a thicker slab moved the work by under 1%, but by 3% where a face reconstructs deeply. Single points in a second code, our DFT code, on the same structures gave most works within 2%, and all within about 4%. With dispersion a slab still attracts its images: twice the vacuum raised such functionals' works by up to 0.013 J/m², which is 3% of a layered crystal's. A harder search of the wider cells was then added wherever a wider form competes, except in metallic elements, but such a plane may have a still lower one. The traction is that of the cut of the lowest rigid work, and on the learned potential another cut's peak is over 10% lower in 4% of planes.", "doubts": ["Some of these results are doubtful; see the notes after them."], "rigid_work_of_separation_J_per_m2": {"r2SCAN": 4.18, "PBEsol": 4.26, "RPBE": 3.62, "r2SCAN+rVV10": 4.52}, "relaxed_work_of_separation_J_per_m2": {"r2SCAN": 3.99, "PBEsol": 4.11, "RPBE": 3.46, "r2SCAN+rVV10": 4.34}, "relaxed_work_of_separation_in_a_wider_cell_J_per_m2": {"r2SCAN": 3.76, "PBEsol": 3.89, "RPBE": 3.23, "r2SCAN+rVV10": 4.11}, "agreement_on_the_lowest_work": "The methods span 0.88 J/m², or 23% of their mean size.", "peak_traction_GPa": {"r2SCAN": 25.2, "PBEsol": 23.9, "RPBE": 21.5, "r2SCAN+rVV10": 25.7}, "agreement_on_the_traction": "The methods span 4.2 GPa, or 17% of their mean size.", "opening_at_the_peak_r2SCAN_ang": 0.71, "Griffith_toughness_r2SCAN_MPa_sqrt_m": [0.91, 0.93], "stiffness_along_the_normal_r2SCAN_GPa": 225, "cut": {"bonds_broken_in_the_cell": "2 Ti–Al of 2.70 Å, 2 Al–Al of 2.70 Å, 4 Al–Al of 2.87 Å, 2 Ti–Al of 2.87 Å", "outermost_atoms": "1 Al on both faces", "gap_between_its_atomic_planes_ang": 0.87, "bonds_broken_per_nm2": 55.8, "rigid_work_per_broken_bond_r2SCAN_eV": 0.47}, "perfect_crystal_r2SCAN": {"space_group": "I4/mmm (139)", "conventional_cell_to_which_the_indices_refer": {"a_ang": 3.821, "c_ang": 8.559}, "atoms": [{"element": "Al", "neighbours_ang": "4 Ti at 2.702, 8 Al at 2.869", "bader_charge_e": -0.26}, {"element": "Al", "neighbours_ang": "4 Al at 2.702, 4 Al at 2.869, 4 Ti at 2.869", "bader_charge_e": -0.3}, {"element": "Ti", "neighbours_ang": "4 Al at 2.702, 8 Al at 2.869", "bader_charge_e": 0.85}]}, "rigid_opening_r2SCAN": {"columns": ["opening_ang", "energy_J_per_m2", "traction_GPa", "largest_moment_muB"], "rows": ["0 | 0.0 | 0.01 | –", "0.15 | 0.089 | 11.2 | –", "0.3 | 0.316 | 18.4 | –", "0.45 | 0.628 | 22.7 | –", "0.6 | 0.986 | 24.8 | –", "0.71 | 1.262 | 25.2 | –", "0.8 | 1.489 | 24.9 | –", "1.05 | 2.089 | 22.5 | –", "1.4 | 2.757 | 16.3 | 0.58", "1.9 | 3.392 | 9.34 | 0.71", "2.6 | 3.835 | 4.05 | 0.75", "3.6 | 4.072 | 1.25 | 0.75", "apart | 4.179 | – | 0.76"]}, "starts_on_the_coarser_mesh_r2SCAN": [{"start": "the rigid cut", "work_J_per_m2": 4.03}, {"start": "the rigid cut", "cut": {"bonds_broken_in_the_cell": "2 Ti–Al of 2.70 Å, 2 Al–Al of 2.70 Å, 4 Ti–Al of 2.87 Å, 2 Al–Al of 2.87 Å", "outermost_atoms": "1 Al on the upper face and 1 Ti on the lower", "gap_between_its_atomic_planes_ang": 0.87}, "work_J_per_m2": 4.72}, {"start": "a trial of moments", "work_J_per_m2": 3.99, "ended": "as the one given"}, {"start": "a shake of the best", "work_J_per_m2": 3.99}, {"start": "the potential's lowest", "cells": 2, "cut": "another, which is stepped", "work_J_per_m2": 3.76}, {"start": "the potential's lowest", "cells": 2, "cut": "another, which is stepped", "work_J_per_m2": 4.09}, {"start": "a trial of moments", "cells": 2, "cut": "another, which is stepped", "work_J_per_m2": 3.76, "ended": "as the one given"}], "relaxed_slab_r2SCAN": {"work_function_eV": {"upper_face": 4.53, "lower_face": 4.05}, "moment_muB_per_cell": 1.23, "outermost_atoms_of_the_upper_face": [{"element": "Al", "depth_ang": 0.0, "moved_outwards_ang": -0.07, "moved_sideways_ang": 0.06, "neighbours_ang": "2 Al at 2.657, 1 Al at 2.783, 2 Ti at 2.794, 1 Ti at 2.902", "bader_charge_e": -0.42, "moment_muB": 0.02}, {"element": "Ti", "depth_ang": 0.77, "moved_outwards_ang": 0.04, "moved_sideways_ang": 0.01, "neighbours_ang": "2 Al at 2.713, 2 Al at 2.794, 3 Al at 2.870, 2 Al at 2.901", "bader_charge_e": 0.87, "moment_muB": 0.75}, {"element": "Al", "depth_ang": 1.64, "moved_outwards_ang": 0.04, "moved_sideways_ang": 0.01, "neighbours_ang": "2 Al at 2.657, 2 Al at 2.714, 1 Al at 2.851, 3 Ti at 2.870, 2 Al at 2.894, 1 Ti at 2.906", "bader_charge_e": -0.27, "moment_muB": -0.02}], "outermost_atoms_of_the_lower_face": [{"element": "Al", "depth_ang": 0.0, "moved_outwards_ang": -0.15, "moved_sideways_ang": 0.4, "neighbours_ang": "3 Al at 2.630, 2 Ti at 2.727, 1 Al at 3.112", "bader_charge_e": -0.38, "moment_muB": 0.0}, {"element": "Al", "depth_ang": 0.71, "moved_outwards_ang": 0.01, "moved_sideways_ang": 0.11, "neighbours_ang": "2 Al at 2.629, 2 Al at 2.758, 2 Ti at 2.796, 1 Al at 2.845, 1 Ti at 2.950, 1 Al at 3.112", "bader_charge_e": -0.15, "moment_muB": 0.0}, {"element": "Ti", "depth_ang": 1.56, "moved_outwards_ang": 0.04, "moved_sideways_ang": 0.01, "neighbours_ang": "4 Al at 2.723, 2 Al at 2.796, 1 Al at 2.880, 3 Al at 2.904, 1 Al at 2.950", "bader_charge_e": 0.87, "moment_muB": -0.01}], "structure": {"cell_ang": [[3.821, 0.0, 0.0], [1.911, 4.687, 0.0], [0.0, 0.0, 29.1]], "atoms_ang": ["Al 0.000 -4.313 6.398", "Al 0.000 -1.285 7.112", "Ti 0.000 1.542 7.953", "Al -1.911 -0.426 8.906", "Al 0.000 -2.387 9.735", "Al 0.000 0.379 10.614", "Ti 0.000 3.110 11.479", "Al -1.911 1.161 12.356", "Al 0.000 -0.793 13.228", "Al 0.000 1.940 14.101", "Ti 0.000 4.673 14.973", "Al -1.911 2.719 15.845", "Al 0.000 0.765 16.717", "Al 0.000 3.496 17.591", "Ti 0.000 6.237 18.463", "Al -1.911 4.283 19.346", "Al 0.000 2.342 20.217", "Al 0.000 5.049 21.115", "Ti 0.000 7.781 21.990", "Al -1.911 5.893 22.758"]}}, "slab_in_the_wider_cell_r2SCAN": {"cell": "5.06 × 7.40 Å at 73°", "sort": "a stepped cut, which shares the atoms otherwise between the sides", "work_function_eV": 4.38, "moment_muB_per_cell": 1.27, "outermost_atoms_of_either_face": [{"element": "Al", "depth_ang": 0.0, "neighbours_ang": "2 Al at 2.610, 1 Al at 2.664, 2 Ti at 2.751, 1 Al at 3.163", "bader_charge_e": -0.34, "moment_muB": 0.01}, {"element": "Al", "depth_ang": 0.75, "neighbours_ang": "1 Al at 2.605, 1 Al at 2.676, 1 Al at 2.739, 1 Al at 2.833, 2 Ti at 2.845, 1 Ti at 2.906", "bader_charge_e": -0.3, "moment_muB": 0.0}, {"element": "Al", "depth_ang": 0.76, "neighbours_ang": "1 Al at 2.614, 1 Al at 2.678, 1 Al at 2.736, 2 Ti at 2.800, 1 Al at 2.836, 1 Ti at 2.928, 1 Al at 3.163", "bader_charge_e": -0.28, "moment_muB": 0.0}, {"element": "Ti", "depth_ang": 1.6, "neighbours_ang": "2 Al at 2.699, 1 Al at 2.747, 1 Al at 2.798, 1 Al at 2.841, 2 Al at 2.863, 1 Al at 2.880, 1 Al at 2.902, 1 Al at 2.928", "bader_charge_e": 0.89, "moment_muB": 0.5}, {"element": "Al", "depth_ang": 2.44, "neighbours_ang": "2 Al at 2.677, 2 Al at 2.718, 1 Al at 2.847, 3 Ti at 2.863, 2 Al at 2.898, 1 Ti at 2.915", "bader_charge_e": -0.26, "moment_muB": 0.0}], "structure": {"cell_ang": [[1.911, 4.687, 0.0], [-5.732, 4.687, 0.0], [0.0, 0.0, 29.9]], "atoms_ang": ["Al -0.007 -4.296 6.381", "Al 3.822 -2.355 9.717", "Al -0.005 -1.226 7.142", "Al 3.826 -1.200 7.130", "Ti 0.016 1.578 7.986", "Ti 3.801 1.578 7.985", "Al -1.911 -0.369 8.816", "Al 1.909 -0.414 8.921", "Al -0.001 -2.339 9.751", "Al 3.821 -0.793 13.228", "Al -0.014 0.384 10.606", "Al 3.830 0.385 10.610", "Ti -0.007 3.113 11.470", "Ti 3.828 3.115 11.483", "Al -1.909 1.161 12.356", "Al 1.910 1.159 12.357", "Al 0.000 -0.793 13.228", "Al 3.821 0.765 16.718", "Al 0.000 1.940 14.101", "Al 3.821 1.940 14.101", "Ti 0.000 4.673 14.973", "Ti 3.821 4.673 14.973", "Al -1.910 2.719 15.845", "Al 1.911 2.719 15.845", "Al 0.000 0.765 16.718", "Al 3.822 2.311 20.195", "Al -0.002 3.498 17.590", "Al 3.822 3.500 17.589", "Ti 0.008 6.233 18.476", "Ti 3.814 6.231 18.463", "Al -1.896 4.275 19.340", "Al 1.902 4.274 19.336", "Al 0.000 2.327 20.229", "Al 3.828 4.269 23.565", "Al 0.001 5.029 21.130", "Al 3.823 5.073 21.025", "Ti -0.015 7.768 21.960", "Ti 3.841 7.769 21.961", "Al -1.905 5.885 22.804", "Al 1.906 5.859 22.816"]}}, "notes_on_the_results": {"doubts": ["From either of two starts, a single point for PBEsol's value kept under half the moments of the state that it repeats, so it may be another magnetic state's.", "From either of two starts, a single point for RPBE's value kept under half the moments of the state that it repeats, so it may be another magnetic state's.", "r²SCAN gave the host's atoms at the faces moments of up to 0.76 μB, though the crystal isn't a magnet. It tends to overstate metals' magnetism."]}, "run_times": ["r²SCAN relaxation of the crystal, in VASP (4 atoms): 1,099 s on 16 vCPUs (AMD EPYC).", "a search of cuts and their faces on the learned potential PET-MAD (20 atoms): 348 s on 16 vCPUs (AMD EPYC).", "r²SCAN relaxation of a slab, in VASP, 3 runs (20 atoms): 843 to 1,116 s each on 16 vCPUs (AMD EPYC, Intel Xeon).", "r²SCAN relaxation of a slab, from a shake, in VASP (20 atoms): 1,199 s on 16 vCPUs (AMD EPYC).", "r²SCAN single point of a slab, in VASP, 4 runs (20 atoms): 369 to 2,788 s each on 16 vCPUs (AMD EPYC, Intel Xeon).", "r²SCAN single point of the closed cell, in VASP (20 atoms): 589 s on 16 vCPUs (AMD EPYC).", "r²SCAN single point of a partly opened cut, in VASP, 11 runs (20 atoms): 737 to 3,781 s each on 16 vCPUs (AMD EPYC, Intel Xeon).", "PBEsol relaxation of the crystal, in VASP (4 atoms): 74 s on 16 vCPUs (AMD EPYC).", "PBEsol single point of the closed cell, in VASP (20 atoms): 429 s on 16 vCPUs (AMD EPYC).", "PBEsol single point of a slab, in VASP, 4 runs (20 atoms): 997 to 1,286 s each on 16 vCPUs (AMD EPYC, Intel Xeon).", "PBEsol single point of a partly opened cut, in VASP (20 atoms): 268 s on 16 vCPUs (AMD EPYC).", "RPBE relaxation of the crystal, in VASP (4 atoms): 87 s on 16 vCPUs (AMD EPYC).", "RPBE single point of the closed cell, in VASP (20 atoms): 533 s on 16 vCPUs (AMD EPYC).", "RPBE single point of a slab, in VASP, 4 runs (20 atoms): 790 to 1,339 s each on 16 vCPUs (AMD EPYC).", "RPBE single point of a partly opened cut, in VASP (20 atoms): 279 s on 16 vCPUs (Intel Xeon).", "r²SCAN+rVV10 single point of the closed cell, in VASP (20 atoms): 949 s on 16 vCPUs (AMD EPYC).", "r²SCAN+rVV10 single point of a slab, in VASP, 2 runs (20 atoms): 1,570 to 2,402 s each on 16 vCPUs (AMD EPYC, Intel Xeon).", "r²SCAN+rVV10 single point of a partly opened cut, in VASP (20 atoms): 838 s on 16 vCPUs (AMD EPYC).", "a search of faces in a wider cell on the learned potential PET-MAD, 4 runs (40 atoms): 525 to 1,211 s each on 16 vCPUs (AMD EPYC).", "r²SCAN relaxation of a slab, in VASP, 5 runs (40 atoms): 1,168 to 4,120 s each on 32 vCPUs (AMD EPYC, Intel Xeon).", "r²SCAN single point of a slab, in VASP, 2 runs (40 atoms): 5,425 to 6,892 s each on 32 vCPUs (AMD EPYC, Intel Xeon).", "PBEsol single point of a slab, in VASP, 4 runs (40 atoms): 2,760 to 3,594 s each on 32 vCPUs (AMD EPYC, Intel Xeon).", "RPBE single point of a slab, in VASP, 4 runs (40 atoms): 2,574 to 4,659 s each on 32 vCPUs (AMD EPYC, Intel Xeon).", "r²SCAN+rVV10 single point of a slab, in VASP, 2 runs (40 atoms): 3,720 to 4,047 s each on 32 vCPUs (AMD EPYC).", "r²SCAN phonons and stiffness of the unstrained crystal, in VASP (32 atoms): 3,441 s on 32 vCPUs (AMD EPYC)."]}